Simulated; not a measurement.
{"formula": "Rb4Ce3SmS8", "space_group": "R-3m", "property": "effective masses", "method": {"name": "r²SCAN+rVV10 without spin–orbit coupling or phonons, as the bare bands' conductivity masses, averaged over each edge's carriers at 300 K", "program": "Our DFT code and BoltzTraP2 26.3.1", "known_error": "We have no test on magnets or on bands as narrow as its holes', whose masses depend strongly on the functional, and whose real carriers often hop as small polarons."}, "notes": ["A carrier's mass is the harmonic mean over directions.", "The distance to the next band is the least at one k-point, among the states within 0.1 eV of the edge.", "The masses are averaged over magnetic domains.", "A density-of-states mass is that of one band with both spins which would hold as many carriers.", "Real 4f levels, which are left out, can lie within the gap, and then take the place of a band edge.", "The moments are held in their order, which a real crystal may have lost at 300 K. Another order, even of nearly the same energy, can halve or double a heavy mass.", "Values are capped at 50 mₑ. A heavier mass is only rough, and the interpolation's noise can make it far too light.", "The calculated cell is nearly 4 copies of a smaller one. That folds the bands, so the next band can be the same one, brought from another wavevector.", "The remaining notes are on the crystal's structure and ground state.", "Sm is calculated as trivalent, with its 4f electrons held in the core, so their moment and levels are left out. Its PAW file is pslibrary's, regenerated with an added f projector that was set by agreement with VASP.", "r²SCAN leaves the 4f electron of trivalent Ce at the Fermi level, which can make an insulator a metal. A partly filled 4f shell has several states in r²SCAN, and a calculation can end in one that is up to 0.1 eV per atom above the lowest. Sm's empty 4f level may really lie below the conduction band, and narrow the gap.", "Beside the open 4f shell of trivalent Ce, Eu or Yb, the gap in r²SCAN+rVV10 usually opens at the 4f levels, and was 4 to 8 times too narrow in our tests on five oxides.", "r²SCAN+rVV10 can choose the wrong magnetic order, or give one to a crystal that really has none."], "caution": "Some of these results are doubtful; see the notes after them.", "values": {"electron_mass_mₑ": 1.1, "electron_masses_by_direction_mₑ": {"in the ab plane": 1.1, "along c": 1.0}, "electron_density_of_states_mass_mₑ": 0.93, "effective_density_of_conduction_states_at_300_K_per_cm3": 2.3e+19, "distance_to_the_next_conduction_band_of_its_spin_eV": 0.0, "distance_to_the_conduction_bottom_of_the_other_spin_eV": 0.03, "hole_mass_mₑ": "over 50", "hole_masses_by_direction_mₑ": {"in the ab plane": "over 50", "along c": "over 50"}, "hole_density_of_states_mass_mₑ": 18, "effective_density_of_valence_states_at_300_K_per_cm3": 2e+21, "distance_to_the_next_valence_band_of_its_spin_eV": 0.0, "distance_to_the_valence_top_of_the_other_spin_eV": 0.03}, "structure": {"cell": {"a": 8.432, "c": 22.818}, "sites": [["Rb", "3a", 0, 0, 0], ["Rb", "9e", 0.5, 0, 0], ["Ce", "9d", 0.5, 0, 0.5], ["Sm", "3b", 0, 0, 0.5], ["S", "6c", 0, 0, 0.2331], ["S", "18h", 0.1643, 0.8357, 0.5662]], "relaxed_in": "r²SCAN+rVV10", "starting_structure": "a calculated one from the Alexandria database"}, "ground_state": {"method": "r²SCAN+rVV10", "program": "our DFT code", "energy_above_hull_meV_per_atom": 1, "magnetic_order_without_the_4f_moments_of_Sm": "ferrimagnetic", "kind_of_order_is_decided_in_this_method": false}, "notes_on_the_results": {"notes": ["Holes: 60 mₑ in the ab plane and 1600 along c, with a harmonic mean of 88. Their density-of-states mass, that of one band with both spins which would hold as many carriers as all their valleys do, is 18.3 mₑ. At the edge's own wavevector, the next band of its spin lies 0.06 eV lower. Among the states within 0.1 eV of the edge, that vertical distance falls to zero. The other spin's edge lies about 0.03 eV lower.", "The gap of these bands, 0.79 eV, is well under HSE06's, 2.96, so their edges may be other states than the real ones, or have other shapes.", "The conduction band may be cerium's 4f, which r²SCAN misplaces.", "The interpolation failed our checks on a uniform k-mesh of 125 points, so these masses are from one of 343, with any finer points near the band edges.", "The remaining notes are on the crystal's structure and ground state.", "The magnetic order is undecided, since the lowest states are too close to rank with confidence.", "The magnetic order is in doubt, since the runs that ranked the orders may have filled the orbitals differently."]}, "run_times": {"this_property": ["Our DFT code, r²SCAN+rVV10 single point with band energies, 11 runs (16 atoms, 98 k-points, spin-polarised): from 1.7 min (bands at 320 k-points) to 11 min (bands at 548 k-points) on 16 vCPUs, summing to 50 min.", "BoltzTraP2, band interpolation and Boltzmann transport, 2 runs (16 atoms, 17 bands): 5 s (287 irreducible k-points) and 17 s (1,223 irreducible k-points) on 4 vCPUs (AMD EPYC).", "Together these used 13 vCPU-hours."]}}